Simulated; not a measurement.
{"formula": "Na6HfF12", "space_group": "P-1", "property": "Bader charges", "method": {"name": "r²SCAN, with Bader's analysis of the density", "program": "our DFT code", "known_error": "In our tests on over 100 crystals, our DFT code's and VASP's mean charges of an element differed by 0.01 e in the median, and by about 0.3 e at most, in perchlorates, where our DFT code's match a calculation with all the electrons."}, "notes": ["Sites are numbered by element in the order of the structure's list, and are given only where an element's atoms differ by 0.05 e or more.", "A Bader charge is not an oxidation state: in a salt it's usually smaller, and in an alloy it also counts how the atoms share the space.", "Our own script averages the atoms' charges, and gives any maximum of the density on a bond between two like atoms of a non-metal or metalloid to those atoms.", "The values leave out spin–orbit coupling.", "The remaining notes are on the crystal's structure and ground state.", "Where the moments lie on non-metals, the gap in r²SCAN can be far narrower than a hybrid functional's.", "r²SCAN can choose the wrong magnetic order, or give one to a crystal that really has none."], "caution": "The crystal's structure or ground state is in some doubt; see the notes after the results.", "structure": {"cell": {"a": 6.443, "b": 6.508, "c": 6.607, "alpha": 102.79, "beta": 95.38, "gamma": 100.01}, "sites": [["Na", "2i", 0.1586, 0.2868, 0.6123], ["Na", "2i", 0.3135, 0.6086, 0.1233], ["Na", "2i", 0.3859, 0.8284, 0.7016], ["Hf", "1a", 0, 0, 0], ["F", "2i", 0.0383, 0.9276, 0.696], ["F", "2i", 0.0692, 0.3041, 0.9771], ["F", "2i", 0.1253, 0.5526, 0.4337], ["F", "2i", 0.3034, 0.9782, 0.0659], ["F", "2i", 0.4162, 0.5396, 0.8023], ["F", "2i", 0.4649, 0.143, 0.5878]], "relaxed_in": "r²SCAN", "starting_structure": "a calculated one from the Alexandria database"}, "values": {"mean_charges_e": {"Na": 0.91, "Hf": 2.9, "F": -0.7}, "charges_of_unlike_sites_e": {"F1": -0.79, "F2": -0.79, "F3": -0.47, "F4": -0.79, "F5": -0.82, "F6": -0.52}, "mean_basin_volumes_Å3": {"Na": 8.3, "Hf": 9.8, "F": 16.8}}, "ground_state": {"method": "r²SCAN", "program": "our DFT code", "energy_above_hull_meV_per_atom": 58, "magnetic_order": "antiferromagnetic", "kind_of_order_is_decided_in_this_method": false}, "notes_on_the_results": {"notes": ["The remaining notes are on the crystal's structure and ground state.", "The crystal's relaxation began in space group R-3 with 19 atoms in the primitive cell, and didn't keep that symmetry.", "Against the structure on which the magnetic orders were first compared, the lowest one's relaxation strains the crystal by up to 5.2% and shifts atoms by up to 0.25 Å."]}, "run_times": {"this_property": ["Our DFT code, r²SCAN single point with Bader charges (38 atoms, 6×6×6 k-mesh, spin-polarised): 4.8 min on 16 vCPUs (Intel Xeon)."]}}